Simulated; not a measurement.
{"step": "CH2C(C)C(CHC)CHCHCC* → CCHCCHCHCC* + CH2CC*", "face": "Ru(10-11)", "about": "Part of a network of reactions for the thermal atomic layer deposition of Ru on itself. The slab was cut from the crystal at rev-vdW-DF2's lattice (a = 2.711, c = 4.276 Å), and is 6.5 Å thick, with its lowest 50% of atoms held. In rev-vdW-DF2 its surface energy is 10% above that of the lowest face that was tried, (0001). In rev-vdW-DF2's tests of this slab with Cl, CO and an adatom, a finer k-mesh than the energies' moved an energy of adsorption by up to 0.02 eV (1.0%), a wider cell (where the site was the same) by 0.008 eV (0.4%), and more held layers by 0.09 eV (4.8%), where the percentages are of those energies' mean size.", "method": "Plane-wave PAW DFT in our DFT code. rev-vdW-DF2 made the structures and vibrations, from starts that learned potentials proposed, and r²SCAN+rVV10, optB88-vdW and RPBE are single points on those structures. optB88-vdW is close kin to rev-vdW-DF2, so their agreement shows little, and RPBE has no dispersion, so it binds large fragments too weakly. A star marks what is adsorbed. Each fragment is alone in its cell on a clean face, where a film that grows is crowded and rough. Energies are electronic, with no zero-point energy unless they say so. The slab is Ru96, with its lowest 48 atoms held, in a cell of 1.59 nm² by 25 Å, with a dipole correction. Its k-mesh is 2×2 shifted for structures and 2×2 shifted for energies, which are extrapolated from a Gaussian smearing of 0.2 eV. Each energy had a search for lower electronic states. rev-vdW-DF2's also tested for a magnet, and the other methods have spin only where it found one. Wavenumbers are with the slab held still, so by the reduced mass the stretch of a bond to one of its atoms is too low, by up to about half where that atom is much the lighter. Reactants and products are each at their lowest found, and apart, from runs that aren't among those timed here. Atoms count as bonded within 1.22 times the sum of their covalent radii plus 0.1 Å, and hollows of different stacking aren't told apart.", "search": "The learned potential PET-MAD began 18 scans and 40 guesses with the bonds half made, and refined the lowest, which it also tried at 24 other places. Another learned potential climbed from 32 copies of the lowest tops. DFT tried 4 of the lowest paths, and a lower one may exist. Moves between sites and conformers are taken to be faster than the step. One calculator jumped between all these structures, which is the likely cause of any warning on its trajectory's energy.", "known_errors": ["Against 15 barriers of small molecules on Ru, Rh, Ir and NiAl, derived from measurements (three are those of functionals that match molecular beams, one of them RPBE), the mean absolute error was 0.41 eV (46% of the mean size) in rev-vdW-DF2, 0.50 (55%) in r²SCAN+rVV10, 0.35 (39%) in optB88-vdW and 0.16 (18%) in RPBE. On average rev-vdW-DF2 put the 7 from the gas 0.56 eV (77%) too low, the 5 splittings on the surface 0.29 eV (31%) too low and the 3 recombinations 0.28 eV (22%) too high. In rev-vdW-DF2, 29 differences between them of over 0.2 eV (0.87 on average) were 58% off, and 86% had the right sign. So rev-vdW-DF2 missed our pass mark (0.2 eV and 25%, with differences under 50% off and 85% right in sign). RPBE met it. Trends between faces are barely tested. No measured case had a halogen, a precursor or a large ligand, or was on Mo or a silicide.", "A random 162 steps were searched again on PET-MAD alone, about three times as hard and from another seed. In rev-vdW-DF2 its top was over 0.1 eV lower (about 14% of a typical barrier) in 24, and that much higher in 11. Only 10 of the lower ones were converged saddles that lead to the products, and those were at most 0.5 eV lower.", "As a test of the program alone, VASP made r²SCAN+rVV10 single points on the same structures for 1099 steps of smaller fragments without spin. Its barriers differed from our DFT code's by a mean 0.004 eV (0.6% of their mean size), and by at most 0.03."], "outcome": "The top is a saddle that was converged on DFT's forces, with a negative curvature along its mode. DFT relaxations from its two sides gave the structures before and after it. Those could stop at 0.05 eV/Å, so either may be a shelf and no true minimum.", "top_above_the_reactants_eV": {"rev-vdW-DF2": 0.73, "r²SCAN+rVV10": 0.68, "optB88-vdW": 0.84, "RPBE": 0.9, "range": "0.22 eV, 28% of their mean size (0.16 eV without RPBE)"}, "reaction_energy_eV": {"rev-vdW-DF2": -0.51, "r²SCAN+rVV10": -0.63, "optB88-vdW": -0.45, "RPBE": -0.43, "range": "0.20 eV, 40% of their mean size (0.18 eV without RPBE)", "signs": "agree"}, "rates": {"about": "By transition-state theory, at kT/h over the highest in free energy of the top and the two sides, with no tunnelling, diffusion or count of equivalent paths. Where two fragments meet, a constant is per site, and is to be multiplied by both coverages. The adsorbate's atoms vibrate harmonically on a rigid slab, with imaginary modes and those under 50 cm⁻¹ raised to that, which understates the entropy of what is loosely bound.", "°C": [200, 300, 400], "forward": {"rev-vdW-DF2_zero_point_change_to_the_top_eV": -0.05, "rev-vdW-DF2_prefactor_over_the_top_at_300_°C_per_s": "1.6e+12", "log10_rate_constant_per_s": {"rev-vdW-DF2": [4.9, 6.2, 7.1], "r²SCAN+rVV10": [5.4, 6.6, 7.5], "optB88-vdW": [3.7, 5.2, 6.3], "RPBE": [3.1, 4.7, 5.8], "range": [2.3, 1.9, 1.7], "range_without_RPBE": [1.7, 1.4, 1.2]}}, "backward": {"rev-vdW-DF2_zero_point_change_to_the_top_eV": 0.01, "rev-vdW-DF2_prefactor_over_the_top_at_300_°C_per_s": "2.4e+12", "log10_rate_constant_per_s": {"rev-vdW-DF2": [-0.9, 1.4, 3.0], "r²SCAN+rVV10": [-1.7, 0.7, 2.4], "optB88-vdW": [-1.5, 0.9, 2.6], "RPBE": [-1.9, 0.6, 2.3], "range": [1.0, 0.8, 0.7], "range_without_RPBE": [0.8, 0.7, 0.6]}}}, "in_rev-vdW-DF2": {"apart": {"CH2C(C)C(CHC)CHCHCC*": "C to 4 Ru (×3); C to 2 Ru (×2); C to 1 Ru (×3)", "CH2CC*": "C to 4 Ru; C to 2 Ru; C to 1 Ru", "CCHCCHCHCC*": "C to 4 Ru; C to 2 Ru (×2); C to 1 Ru (×3); C to 3 Ru"}, "along_the_path": {"before": {"eV_against_the_top_on_the_structures_mesh": -0.79, "parting_C7–C11_Å": 1.48, "bonded": "C to 4 Ru (×2); C to 2 Ru; C to 1 Ru (×6); C to 3 Ru"}, "top": {"eV_against_the_top_on_the_structures_mesh": 0.0, "parting_C7–C11_Å": 2.01, "bonded": "C to 4 Ru (×2); C to 2 Ru (×3); C to 1 Ru (×4); C to 3 Ru"}, "after": {"eV_against_the_top_on_the_structures_mesh": -0.2, "parting_C7–C11_Å": 2.5, "bonded": "C to 4 Ru (×2); C to 2 Ru (×3); C to 1 Ru (×4); C to 3 Ru"}}, "at_the_top": {"bonds_to_the_slab_Å": {"C1–Ru(s)": [1.98, 2.03, 2.22, 2.46], "C2–Ru(s)": [2.1, 2.2], "C3–Ru(s)": [2.2], "C5–Ru(s)": [2.25], "C7–Ru(s)": [2.13, 2.37], "C8–Ru(s)": [2.18], "C10–Ru(s)": [1.99, 2.05, 2.08], "C11–Ru(s)": [2.16, 2.21], "C12–Ru(s)": [1.99, 2.07, 2.26, 2.41], "C13–Ru(s)": [2.24]}, "own_bonds_Å": {"C1–C2": 1.38, "C2–C3": 1.43, "C3–C5": 1.44, "C5–C7": 1.47, "C7–C8": 1.45, "C8–C10": 1.44, "C11–C12": 1.39, "C11–C13": 1.43}, "bader_charge_e": -2.09, "bader_charges_e": {"C1": -0.48, "C2": -0.26, "C3": -0.05, "C5": -0.09, "C7": -0.18, "C8": -0.06, "C10": -0.46, "C11": -0.21, "C12": -0.46, "C13": -0.11}, "work_function_eV": {"clean": 5.2, "with_it": 4.65}, "d_band_centre_of_the_bonded_atoms_when_clean_eV": -1.38, "largest_move_of_a_slab_atom_Å": 0.21, "wavenumbers_cm-1": "339i 171 209 244 251 283 304 328 361 367 378 432 454 466 474 490 518 532 546 566 608 658 764 793 841 860 874 908 996 1002 1049 1092 1130 1215 1270 1312 1346 1378 1410 1413 3003 3027 3034 3072 3083", "structure_Å": "C1 0.00 0.00 0.88; C2 -0.77 -0.91 1.57; C3 -1.98 -0.66 2.30; H4 -2.50 -1.48 2.80; C5 -2.66 0.61 2.20; H6 -3.68 0.61 2.61; C7 -2.17 1.90 1.72; C8 -0.94 2.55 2.13; H9 -0.42 2.17 3.02; C10 -0.38 3.58 1.30; C11 -3.63 3.29 1.59; C12 -3.08 4.37 0.90; C13 -4.90 3.21 2.22; H14 -5.20 4.03 2.88; H15 -5.29 2.23 2.50; Ru(s) -0.21 -1.94 -0.17; Ru(s) 1.61 0.18 -0.26; Ru(s) -0.40 1.85 0.15; Ru(s) -2.33 -0.28 0.16; Ru(s) -3.05 2.22 -0.20; Ru(s) -1.35 4.40 -0.24; Ru(s) 1.24 4.02 0.11; Ru(s) -5.15 3.91 0.11; Ru(s) -3.34 6.15 0.03"}}, "notes": ["Whatever has over nine atoms other than H is in a wider cell than the rest. Each energy is taken against its own cell's clean slab."], "run_times": ["a search for a fragment's poses with the learned potential PET-MAD (111 atoms): 944 s on 16 vCPUs (Intel Xeon).", "a search for a step's saddles with the learned potential PET-MAD (111 atoms): 976 s on 16 vCPUs (Intel Xeon).", "rev-vdW-DF2 search for a saddle and its ends in our DFT code, with the learned potential PET-MAD choosing the steps, 2 runs (111 atoms): 548 to 3,934 s each on 16 vCPUs (AMD EPYC, Intel Xeon).", "rev-vdW-DF2 relaxation of a slab in our DFT code (96 atoms): 107 s on 16 vCPUs (Intel Xeon).", "rev-vdW-DF2 single point on a slab in our DFT code, with a search for lower electronic states, 3 runs (96 to 111 atoms): 45 to 579 s each on 16 vCPUs (AMD EPYC, Intel Xeon).", "r²SCAN+rVV10 single point on a slab in our DFT code, with a search for lower electronic states, 2 runs (96 to 111 atoms): 368 to 422 s each on 16 vCPUs (AMD EPYC, Intel Xeon).", "optB88-vdW single point on a slab in our DFT code, with a search for lower electronic states, 2 runs (96 to 111 atoms): 58 to 104 s each on 16 vCPUs (AMD EPYC).", "RPBE single point on a slab in our DFT code, with a search for lower electronic states, 2 runs (96 to 111 atoms): 39 to 72 s each on 16 vCPUs (AMD EPYC, Intel Xeon).", "searches for saddles and their ends with a learned potential, and not DFT (111 atoms): 26 s on one shared H100.", "rev-vdW-DF2 force constants of an adsorbate by finite differences in our DFT code, 3 runs (111 atoms): 1,233 to 2,346 s each on 16 vCPUs (AMD EPYC, Intel Xeon)."]}